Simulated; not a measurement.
{"formula": "PbS", "space_group": "P6_3mc", "property": "refractive index and optical absorption", "method": {"name": "r²SCAN with spin–orbit coupling, by independent particles, with the shift that would give HSE06's gap without the coupling, and without excitons, local fields or phonons", "program": "dft", "known_error": "In our tests it missed 15 measured gaps of compounds of Tl, Pb or Bi by 0.4 eV on average, mostly too low, and eight refractive indices were 4% too high."}, "notes": ["Each transition is smeared by 0.1 eV, which limits how well an onset is placed.", "The remaining notes are on the crystal's structure and ground state.", "The ground state's two gaps alone don't show whether spin–orbit coupling has inverted the bands.", "Without spin–orbit coupling, the gap in r²SCAN+rVV10 of a compound of Pb, Bi or Po can be far wider than the real one, as it is in PbTe and Bi₂Te₃.", "With spin–orbit coupling a gap in r²SCAN+rVV10 is usually too narrow, unless the bands are inverted, so it needn't be nearer the real one than the gap without."], "caution": "Some of these results are doubtful; see the notes after them.", "structure": {"cell": {"a": 4.085, "c": 7.473}, "sites": [["Pb", "2a", 0, 0, 0], ["S", "2b", "1/3", "2/3", 0.2136]], "relaxed_in": "r²SCAN+rVV10", "starting_structure": "a calculated one from the Open Quantum Materials Database"}, "values": {"refractive_index_at_long_wavelengths": 3.56, "electronic_permittivity": 12.7, "refractive_index_at_589_nm": 4.3, "refractive_index_at_589_nm_by_polarisation": {"across c": 4.08, "along c": 4.7}, "birefringence_at_long_wavelengths": 0.283, "birefringence_at_589_nm": 0.617, "abbe_number": null, "onset_of_direct_absorption_at_1_per_μm_eV": 0.59, "onset_above_band_gap_eV": 0.17, "onset_of_direct_absorption_at_10_per_μm_eV": 1.96, "direct_absorption_at_589_nm_per_μm": 17, "efficiency_of_an_ideal_solar_cell_0.5_μm_thick_by_direct_absorption_percent": 9.3}, "measured": ["Measured on PbS (phase not stated): electronic permittivity 17.2 (optical frequency).", "Measured on PbS (Fm-3m): electronic permittivity 17.2 (298 K).", "Measured on PbS (Fm-3m): refractive index 3.91 (average index).", "Measured on PbS (Fm-3m): refractive index 4.19 (at 6000 nm).", "Measured on PbS (Fm-3m): refractive index 4.1 (bulk).", "Measured on PbS (galena, Fm-3m): refractive index 4.3 (single crystal, absorbing crystal).", "Measured on PbS (Fm-3m): refractive index 3.91.", "Measured on PbS (Fm-3m): refractive index 4.29 (at 619.9 nm)."], "ground_state": {"method": "r²SCAN+rVV10", "program": "dft", "energy_above_hull_meV_per_atom": 65, "magnetic_order": "none"}, "notes_on_the_results": {"notes": ["Every transition is moved up by 0.08 eV, which without the coupling would make the least direct gap 1.07 eV, as in HSE06. The coupling narrows r²SCAN's least direct gap by 0.49 eV, to 0.50 eV, which the shift makes 0.58 eV. It narrows r²SCAN's band gap by 0.26 eV, and the same change turns the 0.69 eV in HSE06 into 0.43 eV.", "The polarisations' onsets lie close together: their spread, from where one reaches 1 per μm to where all do, is 0.03 eV.", "Up to 8 eV, the mean ε₂, smoothed by 0.1 eV, has a peak of 17 at 3.2 eV.", "Light of 589 nm lies above the direct gap, so the index there is the real part of a complex one, which we haven't tested and which can change fast with the wavelength. The mean index rises by 0.2279 from 656 to 486 nm, for an Abbe number of 14.5, which doesn't count, since the crystal absorbs at or near those wavelengths.", "Sunlight (AM1.5G) offers 66.8 mA/cm² above the band gap of 0.43 eV, of which a film 500 nm thick on a mirror, with no reflection at its front, absorbs 57.8 by direct transitions. With only the radiative loss of a perfect absorber with that gap, a film's efficiency would be 9.3%.", "Without the coupling, by the same functional and shift, absorption would reach 1 per μm at 1.08 eV, which is 0.39 eV above its band gap of 0.69 eV; the spread between polarisations would be 0.10 eV; at 589 nm the absorption would be 4.8 per μm and the index 3.86; a film's efficiency would be 15.3%.", "The coupling could be strong enough here to have inverted the bands, which this crystal's symmetry wouldn't show. If it has, this isn't an ordinary insulator's spectrum.", "The remaining notes are on the crystal's structure and ground state.", "The crystal lies 65 meV per atom above another structure of this formula, a measured one (COD 9013402) in space group Fm-3m."]}, "run_times": {"this_property": ["r²SCAN single point, 2 runs (4 atoms): 3 s (108 k-points) and 4 s (405 k-points) on 4 vCPUs (AMD EPYC).", "r²SCAN single point with band energies, 3 runs (4 atoms, 320 k-points): from 5 s (bands at 18 k-points) to 7 s (bands at 109 k-points) on 4 vCPUs (AMD EPYC), summing to 17 s.", "HSE06 single point with band energies (4 atoms, 196 k-points, bands at 5 k-points): 15 s on 16 vCPUs (AMD EPYC).", "r²SCAN+SOC single point with band energies (4 atoms, 196 k-points, with a search for the band edges over many further k-points): 7 s on 16 vCPUs (AMD EPYC).", "r²SCAN+SOC ground state and band symmetries (4 atoms, 144 k-points): 10 s on 16 vCPUs (AMD EPYC).", "r²SCAN+SOC single point with independent-particle optics (4 atoms, 320 k-points, 40,000-point k-mesh for the optics, 82 bands): 3.2 min on 16 vCPUs (AMD EPYC).", "r²SCAN single point with independent-particle optics (4 atoms, 320 k-points, 40,000-point k-mesh for the optics, 41 bands): 40 s on 16 vCPUs (AMD EPYC).", "r²SCAN single point with independent-particle optics (4 atoms, 405 k-points, 41 bands, k·p interpolation between the k-points): 20 s on 4 vCPUs (AMD EPYC).", "Together these used 74 vCPU-minutes."]}}